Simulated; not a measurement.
{"formula": "Li2Au2GaGe", "space_group": "P-6m2", "property": "electric field gradients and quadrupole couplings", "method": {"name": "r²SCAN", "program": "dft", "known_error": "These runs use's own PAW data, which differ from the ground state's."}, "notes": ["The gradients are for atoms at rest. Vzz is the tensor's principal value of largest size. A coupling is the size of eQVzz/h, for the isotope's tabulated quadrupole moment Q (Stone, IAEA, INDC(NDS)-0833, 2021). A site's number counts its element's sites in the structure's order.", "Spin–orbit coupling is left out, which can move the gradients at and beside Au. In our tests it moved some heavy elements' by next to nothing, and Bi's in Bi₂Se₃ by over half."], "caution": "Some of these results are doubtful; see the notes after them.", "structure": {"cell": {"a": 4.446, "c": 5.72}, "sites": [["Li", "2g", 0, 0, 0.246], ["Au", "1c", "1/3", "2/3", 0], ["Au", "1f", "2/3", "1/3", 0.5], ["Ga", "1d", "1/3", "2/3", 0.5], ["Ge", "1e", "2/3", "1/3", 0]], "relaxed_in": "r²SCAN", "starting_structure": "a calculated one from the Open Quantum Materials Database"}, "values": {"sites": {"Li": {"Vzz_1e21_V_per_m2": 0.01}, "Au1": {"Vzz_1e21_V_per_m2": 27.6, "asymmetry": 0.0, "Vzz_axis": "along c (towards a neighbouring Ga)", "isotope": "197Au", "quadrupole_coupling_size_MHz": 364, "highest_NQR_line_MHz": 182}, "Au2": {"Vzz_1e21_V_per_m2": 14.0, "asymmetry": 0.0, "Vzz_axis": "along c (towards a neighbouring Ge)", "isotope": "197Au", "quadrupole_coupling_size_MHz": 185, "highest_NQR_line_MHz": 92.6}, "Ga": {"Vzz_1e21_V_per_m2": 9.94, "asymmetry": 0.0, "isotope": "69Ga", "quadrupole_coupling_size_MHz": 41.1, "highest_NQR_line_MHz": 20.6}, "Ge": {"Vzz_1e21_V_per_m2": 11.8, "asymmetry": 0.0, "isotope": "73Ge", "quadrupole_coupling_size_MHz": 56.1, "highest_NQR_line_MHz": 9.35}}}, "ground_state": {"method": "r²SCAN", "program": "dft", "energy_above_hull_meV_per_atom": 6, "magnetic_order": "none"}, "notes_on_the_results": {"notes": ["By Löwdin's projections in the DFT code, Au1's d orbitals hold 9.62 electrons, and dxy + dx²−y² − (dxz + dyz)/2 − dz² is −0.01, with z along the axis of Vzz; Au2's d orbitals hold 9.61 electrons, and dxy + dx²−y² − (dxz + dyz)/2 − dz² is 0.00, with z along the axis of Vzz. These counts move charge from anions to cations, so they compare only between sites with like neighbours, and to about 0.03 electron. A positive imbalance makes Vzz more positive, but uneven p orbitals, which aren't counted, often outweigh it.", "The gradient at Au1 and Au2 is less sure than the known error says. Those of linear gold(I) were 11 to 38% too small, and those of square-planar gold(III) up to 1.9 mm/s off, most of all where the measured one is near zero.", "At Li, Ga and Ge, a coarser mesh of k-points may change the gradient by up to a quarter, or by 0.04 × 10²¹ V/m² where it is small.", "At Li the asymmetry comes out as 0.00, and 7Li's coupling and highest NQR line as 0.014 and 0.007 MHz. Only Vzz is given as a value, and it shows only that the gradient is near zero, since in a metal so small a one may be mostly the k-mesh's noise."]}, "run_times": {"this_property": ["r²SCAN single point with electric field gradients (6 atoms, 4,536 k-points): 87 s on 4 vCPUs (Intel Xeon).", "r²SCAN single point with electric field gradients on a coarser k-mesh as a check (6 atoms, 2,156 k-points): 12 s on 4 vCPUs (Intel Xeon).", "r²SCAN single point (6 atoms, 1,089 k-points): 24 s on 4 vCPUs (Intel Xeon).", "Together these used 8.2 vCPU-minutes."]}}